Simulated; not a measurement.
{"formula": "YCoIn5", "space_group": "P4/mmm", "property": "electric field gradients and quadrupole couplings", "method": {"name": "r²SCAN", "program": "dft", "known_error": "In our tests on 74 crystals, 83 quadrupole couplings of various elements lay typically 10% from the measured ones, and within 25% four times in five, though small ones can be far off."}, "notes": ["The gradients are for atoms at rest. Vzz is the tensor's principal value of largest size. A coupling is the size of eQVzz/h, for the isotope's tabulated quadrupole moment Q (Stone, IAEA, INDC(NDS)-0833, 2021). A site's number counts its element's sites in the structure's order.", "Spin–orbit coupling is left out, which can move the gradients at and beside In. In our tests it moved some heavy elements' by next to nothing, and Bi's in Bi₂Se₃ by over half.", "The remaining notes are on the crystal's structure and ground state.", "r²SCAN puts the magnetic metals Cr, Fe and Co too low in energy beside many of their compounds, so one that has been made can seem unstable, most of all where that element is among its competing phases."], "caution": "Some of these results are doubtful; see the notes after them.", "structure": {"cell": {"a": 4.545, "c": 7.454}, "sites": [["Y", "1a", 0, 0, 0], ["Co", "1b", 0, 0, 0.5], ["In", "1c", 0.5, 0.5, 0], ["In", "4i", 0, 0.5, 0.3078]], "relaxed_in": "r²SCAN", "starting_structure": "a calculated one from the Materials Project"}, "values": {"sites": {"Y": {"Vzz_1e21_V_per_m2": 0.2, "asymmetry": 0.0}, "Co": {"Vzz_1e21_V_per_m2": null}, "In1": {"Vzz_1e21_V_per_m2": 10.0, "asymmetry": 0.0, "Vzz_axis": "along c", "isotope": "115In", "quadrupole_coupling_size_MHz": 187, "highest_NQR_line_MHz": 31.2}, "In2": {"Vzz_1e21_V_per_m2": 19.3, "asymmetry": 0.46, "Vzz_axis": "at right angles to c", "isotope": "115In", "quadrupole_coupling_size_MHz": 361, "highest_NQR_line_MHz": 59.1}}}, "ground_state": {"method": "r²SCAN", "program": "dft", "energy_above_hull_meV_per_atom": 1, "magnetic_order": "none"}, "notes_on_the_results": {"notes": ["In 10²¹ V/m², Vzz comes out as +0.27 (asymmetry 0.00) at Co. That isn't given as a value, since it changes much with the k-points.", "By Löwdin's projections, In1's p orbital along the axis of Vzz holds 0.62 electrons, and the two across it 0.75 each on average; In2's p orbital along the axis of Vzz holds 0.53 electrons, and the two across it 0.77 each on average. These counts move charge from anions to cations, so they compare only between sites with like neighbours, and to about 0.03 electron. They can explain a change of tens of percent in a gradient, but no smaller one.", "At Y, a coarser mesh of k-points may change the gradient by up to a quarter, or by 0.04 × 10²¹ V/m² where it is small."]}, "run_times": {"this_property": ["r²SCAN single point with electric field gradients (7 atoms, 2,592 k-points): 10 s on 16 vCPUs (Intel Xeon).", "r²SCAN single point with electric field gradients (7 atoms, 1,210 k-points): 37 s on 4 vCPUs (AMD EPYC).", "r²SCAN single point (7 atoms, 576 k-points): 27 s on 4 vCPUs (AMD EPYC).", "Together these used 6.9 vCPU-minutes."]}}